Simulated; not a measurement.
{"formula": "Tl2CuF4", "space_group": "I4/mmm", "property": "altermagnetism and spin splitting", "method": {"name": "r²SCAN+U (U = 3 eV on Cu)", "program": "dft", "known_error": "Its classing of a given order agreed with a second analysis for all 137 antiferromagnets in our tests, so it is as sure as the calculated order and structure."}, "notes": ["In the calculated order, spins are opposed in all of the Cu–Cu pairs at 4.18 Å and in none at 5.91 Å. The real crystal's pattern can be another.", "The values leave out spin–orbit coupling.", "The remaining notes are on the crystal's structure and ground state.", "In our tests on five chlorides and bromides, the gap in r²SCAN with a U was up to 1.5 eV too narrow. We have tested no fluoride, whose gap may be several eV too narrow.", "r²SCAN+U can choose the wrong magnetic order, or give one to a crystal that really has none.", "Where Cu is beyond divalent, the gap and the moments can be false: r²SCAN with a U gave both to LaCuO₃, whose films are paramagnetic metals (Wang et al., arXiv:2504.07369, 2025)."], "values": {"is_altermagnet": false, "largest_spin_moment_within_a_sphere_μB": 0.79}, "structure": {"cell": {"a": 4.182, "c": 13.538}, "sites": [["Tl", "4e", 0, 0, 0.3567], ["Cu", "2a", 0, 0, 0], ["F", "4c", 0, 0.5, 0], ["F", "4e", 0, 0, 0.1394]], "relaxed_in": "r²SCAN+U (U = 3 eV on Cu)", "starting_structure": "a calculated one from the Materials Project"}, "ground_state": {"method": "r²SCAN+U", "program": "dft", "energy_above_hull_meV_per_atom": 7, "magnetic_order": "antiferromagnetic"}, "notes_on_the_results": {"notes": ["It isn't an altermagnet, since a translation takes one spin's atoms to the other's, which makes the two spins' bands the same at every k-point. None of the orders that were searched is one.", "The remaining notes are on the crystal's structure and ground state.", "The crystal lies 7 meV per atom above another structure of this formula, one from our own calculations in space group Cmce."]}}